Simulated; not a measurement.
{"formula": "CaO", "space_group": "Fm-3m", "property": "the electronic and static permittivities, Born charges and optical vibrations at Γ", "method": {"name": "a repeat of the dielectric response, starting from the crystal as relaxed in r²SCAN", "program": "VASP 6.6.1", "run_in": "r²SCAN", "the_first_calculation_was_run_in": "r²SCAN", "as_run": ["VASP calculated the response to a field from finite fields, and the vibrations at Γ from displacements in r²SCAN, for the crystal as our DFT code relaxed it."], "by_quantity": ["birefringence: r²SCAN, of the electrons alone, at long wavelengths; in size", "refractive index: r²SCAN, of the electrons alone, at long wavelengths"], "the_first_calculation_in_general": "Perturbation theory gives the electronic permittivity and, except in most magnets, the Born charges. Where it can't take the ground state's functional, another stands in. Harmonic vibrations give the ions' part. Against measurements, r²SCAN's electronic permittivity was typically 5% off (HSE06's 2%), at worst 31% high or 66% low, and the top frequency 3%. Across 120 crystals, r²SCAN's static permittivity was typically 4% off below 20, and 21% above. Our DFT code gives the electrons' response and force constants. A repeat uses VASP. Our own scripts take slopes where runs give only forces or Berry phases, impose symmetry and sum rules, find the modes, and apply Gonze and Lee's formulas.", "caveats": ["VASP's response to a field is on a fixed k-mesh, and unlike our DFT code's has no test of its own error."]}, "notes": ["VASP calculated the response to a field from finite fields, and the vibrations at Γ from displacements in r²SCAN, for the crystal as our DFT code relaxed it.", "VASP's response to a field is on a fixed k-mesh, and unlike our DFT code's has no test of its own error. We set its finite fields up to 2.5 times as strong as those from which VASP warns of tunnelling."], "values": {"electronic_permittivity": 3.52, "static_permittivity": 14.2, "refractive_index": 1.877, "birefringence": 0, "lowest_optical_vibration_at_Γ_in_cm⁻¹": 280, "highest_vibration_at_Γ_without_the_longitudinal_shift_in_cm⁻¹": 280, "highest_vibration_at_Γ_with_the_longitudinal_shift_in_cm⁻¹": 563}, "structure": {"cell": {"a": 4.795}, "sites": [["Ca", "4a", 0, 0, 0], ["O", "4b", 0.5, 0.5, 0.5]], "relaxed_in": "r²SCAN", "starting_structure": "a measured one from the Crystallography Open Database"}, "notes_on_the_results": {"notes": ["Electronic permittivity ε∞, with the ions held: 3.52. Well below the gap and above the vibrations, the mean gives a refractive index of 1.877.", "Born charges in e, as means over directions: Ca +2.32, O −2.32.", "Static permittivity, with the ions free and the cell held: 14.2. The ions' part comes from the vibration at 280 cm⁻¹, whose kinetic energy is 71% O and 29% Ca.", "Optical vibrations at Γ, without the longitudinal shift, in cm⁻¹: 280* (×3). Those marked * are infrared-active. With the field that a long polar wave brings, the highest frequency in any direction is 563 cm⁻¹."]}, "run_times": {"this_calculation": ["VASP, r²SCAN finite-field permittivity and Born charges with their ground state (2 atoms, 6×6×6 k-mesh): 4.1 min on 16 vCPUs (AMD EPYC).", "VASP, r²SCAN forces in one displaced cell for Γ phonons, 2 runs (2 atoms, 7×7×7 k-mesh): 13 to 16 s each on 16 vCPUs.", "Together these used 74 vCPU-minutes."]}}